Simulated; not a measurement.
{"formula": "SiO2", "space_group": "C2/m", "property": "surface energy and band edges", "of": {"face": "(0 1 0)", "termination": "O, with 2 Si at 0.40 Å beneath it as cut"}, "method": {"name": "r²SCAN on a slab, with HSE06 for the band edges that are marked so", "program": "dft", "known_error": "In our tests on ten faces, ionisation energies were on average 0.4 eV off in HSE06 and 0.8 in r²SCAN, and up to 1.1 and 1.7 too low (MgO), and seven faces' affinities 0.3 and 0.4 eV off on average, and up to 0.9 and 1.2; the surface energy is untested."}, "notes": ["The cut isn't flat, but goes round some atoms.", "The cut breaks 3.9 Si–O (1.61 Å) bonds per nm², for the two new faces together.", "The slab is bare and stoichiometric. A learned potential (PET-OMat) chose its cut and starting positions, from which r²SCAN relaxed it, with its middle held. A reconstruction may have been missed.", "The remaining notes are on the crystal's structure and ground state.", "The gap in r²SCAN is typically 20 to 30% too narrow, by our tests."], "caution": "Some of these results are doubtful; see the notes after them.", "structure": {"cell": {"a": 14.087, "b": 13.651, "c": 7.443, "beta": 102.4}, "sites": [["Si", "8j", 0.0998, 0.1134, 0.4487], ["Si", "8j", 0.1112, 0.2239, 0.0824], ["Si", "8j", 0.2288, 0.1124, 0.8429], ["O", "4g", 0, 0.2534, 0], ["O", "4h", 0, 0.1506, 0.5], ["O", "4i", 0.0883, 0, 0.3844], ["O", "4i", 0.2583, 0, 0.8904], ["O", "8j", 0.1236, 0.1793, 0.2859], ["O", "8j", 0.1448, 0.1437, 0.9493], ["O", "8j", 0.1763, 0.3211, 0.0906], ["O", "8j", 0.1886, 0.125, 0.6243]], "relaxed_in": "r²SCAN", "starting_structure": "a calculated one from the Materials Project", "slab": {"atoms": 108, "thickness_A": 20.5, "surface_cell": {"a": 7.44, "b": 14.09, "gamma": 77.6}}}, "values": {"surface_energy_J_per_m2": 0.65, "ionisation_energy_eV": 8.59, "electron_affinity_eV": 2.06, "ionisation_energy_hse06_eV": 9.47, "electron_affinity_hse06_eV": 1.95, "gap_at_face_eV": 6.53, "tensile_surface_stress_averaged_over_directions_N_per_m": 0.1, "outer_atoms_move_out_from_slab_middle_A": {"O": -0.26}}, "measured": ["Measured on SiO2 (amorphous): electron affinity 0.9 eV (300 K, approximate).", "Measured on SiO2 (phase not stated): electron affinity 0.9 eV.", "Measured on SiO2 (amorphous): electron affinity 0.9 eV (298 K).", "Measured on SiO2 (amorphous): ionisation energy 9.4 eV.", "Measured on SiO2 (amorphous): mean surface energy 0.26 J/m² (296 K, total surface energy, anhydrous, heat of solution).", "Measured on SiO2 (amorphous): mean surface energy 0.26 J/m² (siloxane (Si-O-Si) surface).", "Measured on SiO2 (phase not stated): mean surface energy 0.287 J/m²."], "ground_state": {"method": "r²SCAN", "program": "dft", "energy_above_hull_meV_per_atom": 17, "magnetic_order": "none"}, "notes_on_the_results": {"notes": ["Relaxing forms new Si–O bonds of 1.67 Å in place of severed ones.", "It moves O atoms by up to 1.9 Å, so the values are of a face that has rearranged, and may no longer end as it was cut.", "The gap is wider than any in our tests, so the band edges may be off by more than in those.", "The surface stress isn't converged with thickness: a thinner slab gives 0.3 N/m.", "The remaining notes are on the crystal's structure and ground state.", "The crystal lies 17 meV per atom above another structure of this formula, a measured one (COD 9005017) in space group P3_221."]}, "run_times": {"this_property": ["The learned potential PET-OMat, first guess at the structure, which DFT may not use (36 atoms): 8 s on 4 vCPUs (AMD EPYC).", "The learned potential PET-OMat, screening and relaxations of candidate slabs, 3 runs (at most 128 atoms): from 5.9 min (1 face) to 16 min (13 faces) on 16 vCPUs, summing to 29 min.", "r²SCAN relaxation in a fixed cell, 5 runs (cell with vacuum): from 40 s (72 atoms, 6 k-points, 6 steps) to 3.9 min (108 atoms, 3 k-points, 21 steps) on 16 vCPUs (Intel Xeon), summing to 12 min.", "r²SCAN single point, 9 runs: from 7 s (36 atoms, 24 k-points) to 1.8 min (108 atoms, 8 k-points, cell with vacuum) on 16 vCPUs (Intel Xeon), summing to 7.3 min.", "r²SCAN single point (36 atoms, 18 k-points): 34 s on 4 vCPUs (Intel Xeon).", "r²SCAN single point with band energies, 2 runs (cell with vacuum): 1.9 min (108 atoms, 6 k-points, bands at 17 k-points) and 2.8 min (180 atoms, 3 k-points, bands at 11 k-points) on 16 vCPUs (Intel Xeon).", "r²SCAN single point with band energies, 2 runs (36 atoms, bands at 1 k-point): 18 s (8 k-points) and 25 s (12 k-points) on 4 vCPUs (Intel Xeon).", "HSE06 single point with band energies (36 atoms, 8 k-points, bands at 1 k-point): 35 s on 16 vCPUs (Intel Xeon).", "HSE06 single point, 2 runs (2 k-points, cell with vacuum): 52 s (72 atoms) and 2.1 min (108 atoms) on 16 vCPUs (Intel Xeon).", "Together these used 15 vCPU-hours.", "These runs were for 3 cuts of its faces together."]}}